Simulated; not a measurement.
{"property": "adsorption energy", "adsorbate": "C4F6", "adsorbate_name": "hexafluorobutadiene", "adsorbate_formula": "C4F6", "surface": "bare wurtzite ZnO(10-10)", "series": ["Adsorption of the fluorocarbons on bare wurtzite ZnO(10-10), changing the carbon frame", "Adsorption of C4F6 on the bare nonpolar faces of hexagonal semiconductors, changing the compound", "Adsorption of C4F6 on bare oxides, changing the oxide", "Adsorption of C4F6 on wurtzite ZnO(10-10), changing how the surface is ended"], "definition": "The energy of the slab with one adsorbate, less those of the relaxed clean slab and the free adsorbate, so that a negative one means binding. It has no zero-point, thermal or spin–orbit term.", "method": "Plane-wave PAW DFT, with a dipole correction and Gaussian smearing of 0.01 eV, extrapolated to none. r²SCAN+rVV10 relaxed the slabs at a cutoff of 570 eV with the Γ point. rev-vdW-DF2, RPBE-D3, HSE06-D3 and ωB97M-V are self-consistent single points on those structures, at 510 eV (570 for ωB97M-V). D3 is the dftd3 library's, with zero damping for RPBE and Becke–Johnson damping for HSE06. The free adsorbate is in a box, at Γ, relaxed from a conformer that the learned potential OrbMol chose. The DFT code's cutoffs are the middle of a smooth edge, and its single points have its search for lower electronic states. The slab's runs have no spin, and that with the adsorbate was tested for a magnetic state.", "slab": "The slab was cut from the bulk crystal, with 4 bilayers, of which the lowest 2 are held. Its back is bare and relaxed. Its cell has 64 Zn and 64 O, and one adsorbate on one side, which is 0.75 per nm².", "search": "The learned potential PET-MAD with D3 and another learned potential proposed poses from 240 starts and 64 further moves. DFT took a few steps in 10 trials, and went on to relax 2. The search was for the whole molecule, and didn't look for its reactions, whose products may lie much lower. Starts were put in contact, so a barrier may lie between the gas and a structure here.", "known_errors": "Against 25 measured energies of small molecules on bare MgO, TiO₂ and ZnO, r²SCAN+rVV10 passed our check. It missed them by 0.12 eV on average (20% of their mean), always binding too strongly, and changes between like cases by 0.08 eV (23%). The other methods' errors in the energies were 9% in rev-vdW-DF2, 17% in RPBE-D3, 24% in HSE06-D3 and 19% in ωB97M-V. None of those adsorbates had F, so this case counts as unchecked. In 76 adsorptions of molecules on silicon and, less often, its oxide and nitride, mostly weak ones, the mean differences from our values corrected to CCSD(T) were 8% (0.05 eV) for r²SCAN+rVV10, 10% for rev-vdW-DF2, 12% for ωB97M-V, 15% for RPBE-D3 and 17% for HSE06-D3. In 70 random cases, two searches that were at least as thorough as this one differed by over 0.05 eV in five (by up to 1.2 eV, or about 50%), and in a sixth only one of them found a minimum with the molecule whole. So a lower structure is missed in a few per cent or more. In 25 cases, 1.3 to 2 times the area moved the energy by 0.02 eV on average (1%), and 0.19 at most. In 27 cases on nine crystalline faces, a slab half as thick again moved it by 0.01 eV on average (1%) and 0.08 at most, but on rutile TiO₂(110) the thickness moved it by up to 0.3 eV (12%).", "adsorption_energy_eV": {"r²SCAN+rVV10": -2.29, "rev-vdW-DF2": -1.84, "RPBE-D3": -1.63, "HSE06-D3": -2.0, "ωB97M-V": -2.37}, "agreement": "The 5 functionals agree on the sign. They span 0.74 eV, or 32% of r²SCAN+rVV10's value.", "in_r²SCAN+rVV10": {"geometry": {"about": "A bond here is a distance within 0.4 Å of the sum of two covalent radii, or 0.3 Å with H.", "binding": "1 of its C is bonded to 1 O of the surface; 1 of its C is bonded to 1 Zn of the surface; 1 of its F is bonded to 1 Zn of the surface. Within the slab 1 Zn–O bond opened.", "bonds_to_the_surface": {"adsorbate C (which had bonds to 1 C and 2 F) to surface O (which had bonds to 3 Zn)": {"ang": [1.32], "bond_index_ICOBI": [1.18]}, "adsorbate C (which had bonds to 1 C and 2 F) to surface Zn (which had bonds to 3 O)": {"ang": [1.99], "bond_index_ICOBI": [0.47]}, "adsorbate F (which had bonds to 1 C) to surface Zn (which had bonds to 3 O)": {"ang": [2.16], "bond_index_ICOBI": [0.09]}}, "height_of_its_lowest_F_over_the_outermost_O_ang": 1.39, "its_most_changed_bonds_free_and_adsorbed_ang": {"C–F": [[1.309, 1.486], [1.308, 1.453], [1.312, 1.369], [1.312, 1.359]], "C–C": [[1.333, 1.501], [1.333, 1.48], [1.437, 1.335]]}, "largest_move_in_the_slab_but_for_H_ang": {"Zn": 0.72}, "shortest_distance_to_its_periodic_images_ang": 5.13}, "parts_of_the_energy_eV": {"straining_the_slab": 2.27, "straining_the_adsorbate": 4.68, "between_its_periodic_images_without_the_slab": 0.0, "joining_the_two_in_those_shapes": -9.24}, "rVV10's_term_within_the_whole_eV": -0.44, "bader_charges_e": {"net_on_the_adsorbate's_atoms": -0.04, "at_its_closest_bonds_before_and_after": {"surface O (which had bonds to 3 Zn)": [-1.24, -1.28], "adsorbate C (which had bonds to 1 C and 2 F)": [1.26, 1.76], "adsorbate F (which had bonds to 1 C)": [-0.66, -0.64], "surface Zn (which had bonds to 3 O)": [1.25, 1.17]}}, "dipole_of_the_free_adsorbate_debye": 1.0, "shift_of_the_vacuum_level_on_adsorption_eV": 0.48, "other_relaxed_structures": [{"binding": "1 of its C is bonded to 1 O of the surface; 1 of its C is bonded to 1 Zn of the surface. Within the slab 1 Zn–O bond opened and 1 Zn–O bond formed.", "closest_bonds": ["adsorbate C (which had bonds to 1 C and 2 F) to surface O (which had bonds to 3 Zn), 1.32 Å", "adsorbate C (which had bonds to 1 C and 2 F) to surface Zn (which had bonds to 3 O), 1.98 Å"], "energy_from_the_same_zero_eV": -2.07}], "structure": {"about": "In Å, from the slab's nearest atom, with z along the outward normal.", "cell_ang": [[12.903, 0.0, 0.0], [0.0, 10.392, 0.0], [0.0, 0.0, 30.0]], "adsorbate": ["F -0.53 1.89 1.12", "C 0.07 0.57 1.19", "F 1.36 0.89 1.52", "C -0.58 -0.05 2.39", "F -0.66 0.82 3.39", "C -0.99 -1.30 2.61", "F -1.50 -1.57 3.81", "C -0.93 -2.46 1.69", "F -2.36 -2.76 1.43", "F -0.55 -3.54 2.43"], "nearest_atoms_of_the_slab": ["O 0.00 0.00 0.00", "Zn -0.06 -2.38 -0.10", "Zn -3.18 -2.02 -0.43", "Zn -0.06 3.30 -0.52", "O -1.62 2.45 -1.31", "Zn 1.69 0.53 -1.17", "O 3.22 -0.16 -0.32", "O -1.58 -2.69 -1.31", "Zn -1.73 0.51 -1.20", "O 1.56 2.47 -1.23", "O -3.20 -0.15 -0.25", "O -3.23 -5.32 -0.33", "O -0.04 -5.25 -0.33", "Zn -1.66 -4.66 -1.16", "Zn -3.23 3.26 -0.66", "O -4.82 -2.73 -1.20", "Zn 3.19 3.29 -0.62", "O 1.51 -2.67 -1.16"]}}, "orbital_levels_from_the_vacuum_eV": {"about": "A thin slab's edges differ from a thick crystal's, and may be those of either face. An empty level within 1.2 eV of the vacuum is left out.", "r²SCAN+rVV10": {"clean_slab_over_the_whole_zone": {"highest_filled": -5.9, "lowest_empty": -4.64}, "free_adsorbate": {"highest_filled": -6.39, "lowest_empty": -1.8}, "with_the_adsorbate_on_the_mesh": {"highest_filled": -6.39, "lowest_empty": -5.08, "shares_of_those_on_the_adsorbate": [0.0, 0.01]}}, "HSE06": {"clean_slab_over_the_whole_zone": {"highest_filled": -6.7, "lowest_empty": -4.16}, "free_adsorbate": {"highest_filled": -7.12, "lowest_empty": -1.49}, "with_the_adsorbate_on_the_mesh": {"highest_filled": -7.3, "lowest_empty": -4.69, "shares_of_those_on_the_adsorbate": [0.0, 0.01]}}}, "runs_below": "They are those on the slab with its adsorbate, and any that ran out of memory. The references' had like inputs, and are left out with their warnings. The first steps were stopped after six on purpose, which the DFT code can call a failure.", "run_times": ["relaxations with a learned potential, and not DFT (138 atoms): 35 s on one shared H100.", "search for poses with the learned potential PET-MAD-S 1.6.0 and D3 (138 atoms): 1,380 s on 16 vCPUs (AMD EPYC).", "r²SCAN+rVV10 first steps from several poses in the DFT code, 3 runs (138 atoms): 254 to 553 s each on 8 vCPUs (Intel Xeon).", "r²SCAN+rVV10 relaxation, 2 runs (138 atoms): 117 to 186 s each on 8 vCPUs (AMD EPYC).", "r²SCAN+rVV10 single point, 2 runs (138 atoms): 549 to 723 s each on 8 vCPUs (Intel Xeon).", "rev-vdW-DF2 and RPBE single points (138 atoms): 41 s on 8 vCPUs (AMD EPYC).", "HSE06 single point (138 atoms): 524 s on 8 vCPUs (AMD EPYC).", "ωB97M-V single point (138 atoms): 1,473 s on 8 vCPUs (AMD EPYC)."]}